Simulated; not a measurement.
{"material": "amorphous SiO₂/largely crystalline HfO₂ with an oxide layer of 75% P and 25% Nb", "family": "dipole layers between amorphous silica and largely crystalline hafnia", "design": {"dopant": "Nb", "codopant": "P", "share": 75}, "added_cations_1e14_per_cm2": {"Nb": 1.81, "P": 5.44}, "method": "Learned potentials made this structure. NEP89 quenched the two films, and PET-MAD relaxed them, and then, with every mass set to 25 u, melted the middle of the stack at 5000 K, held it at 3200 K for 4.5 ps, cooled it to 1400 K in 9 ps and then to 100 K, and relaxed it. r²SCAN at 500 eV (PAW, Γ point, dipole correction) then relaxed it for up to 12 steps, towards 0.12 eV/Å. Atoms tagged 0 stayed where the potentials put them, and those tagged 2 moved as one body. The undoped stacks' and crystalline oxides' values were calculated beforehand in the DFT code, with the same PAW files. A threshold shift is the vacuum step of a blank, which is the same stack with a layer of HfO₂, less this stack's. Each film's order is measured by the strongest Bragg peak of its outermost 12 cations, which is 1 in a perfect crystal. With only that many atoms, even a glass has a sizeable peak by chance. They are mostly atoms that are held during the melt, so either film can be less ordered nearer the layer. A cell counts only if a chain of bonds to oxygen joins the silica to the hafnia. By our own rule, a bond is within 1.25 times the sum of two covalent radii, or 3.1 Å for Ag, Cd, Hg, Tl, Pb, Bi and Po. This test wasn't applied to the blank's cells, or to those of the check against measurements. In trials with P alone, no chain of bonds joined the silica to the hafnia in 3 of 16 cells. The shift of such a cell is that of two separate faces with the oxide between them, and not of a bonded gate stack.", "check_against_measurements": "This method missed its check: for six elements, differences between mean shifts were 0.32 V off, where 0.25 was allowed and predicting no change gives 0.44. That supports a large change's direction, and not its size. The other quantities are unchecked. No measured shift was compared for Nb. No measured shift was compared for P.", "limits": "There is no silicon channel, gate metal or fixed charge, and the layer was put at the interface by hand. The potentials have no explicit long-range electrostatics. PET-MAD's energies favour large dipoles more than r²SCAN's do, so it probably exaggerates differences between layers. The slab's free faces can set its gap. The melt's height is fixed by an assumed volume for each oxide, which the added thickness mostly repeats.", "zero_of_the_shifts": "The blank only adds HfO₂ to HfO₂, which should shift nothing, yet its vacuum step lies 0.26 ± 0.05 V from that of the stack with no layer, for an unknown cause. So the zero of these shifts is unsure by about that much, and those from the blank were mostly more negative than the measured ones.", "threshold_shift_of_all_cells_V": {"mean": -0.595, "standard_error": 0.086, "cells": 114, "mean_from_the_stack_with_no_layer": -0.318}, "r2SCAN": {"vacuum_step_hafnia_less_silica_eV": -0.844, "slab_gap_eV": 3.123, "highest_filled_state_shares": {"O": 0.96, "Si": 0.0, "Hf": 0.04, "Nb": 0.0, "P": 0.0}, "lowest_empty_state_shares": {"O": 0.33, "Si": 0.0, "Hf": 0.04, "Nb": 0.61, "P": 0.02}, "threshold_shift_V": -1.079, "largest_force_left_eV_per_angstrom": 0.111, "dopants": {"Nb": {"effective_coordination_number": 3.97, "oxygen_bond_angstrom": 1.884, "share_of_its_oxygens_on_Si": 0.11, "share_of_its_oxygens_on_Hf": 0.56}, "P": {"effective_coordination_number": 3.93, "oxygen_bond_angstrom": 1.533, "share_of_its_oxygens_on_Si": 0.05, "share_of_its_oxygens_on_Hf": 0.68}}, "strongest_Bragg_peak_of_the_outermost": {"Hf": 1.0, "Si": 0.57}, "fewest_bonds_to_cut_to_part_the_films": 2, "Si_O_Si_bridges": 47, "oxygens_on_one_Si": 2, "O_O_bonds": 0}, "structure_from_the_learned_potentials": {"cell_angstrom": [10.5, 10.5, 30.0], "elements": "O O O O O Si O Si O O O O Si O Si O Si O Si O O O O Si O Si Si Si O Si O O O Si O Si Si O Si Si O O Si O O Si O Si O O O O O O O Si Si O O O O Si O O O O O O Si O O Si O O O O Hf O Hf Hf Hf Hf O O O O O O O Hf O O O O O O Hf O Hf Hf O O O O O O Hf O O O O Hf O Hf O O O Hf O Hf O O O O Hf O O O O O Hf Hf Hf O O Hf Hf O O Hf O Hf Hf Hf O O Nb O P O P O Nb O O O O O P P O P O O O O O P O O O O", "tags": "1110100010101001100111111110100100011111110100100011001110100000010000101121112222212122212111212212111121221121212122222211221222121111121121121111111111111111111111111111", "positions_angstrom": [[4.416, 1.629, 10.32], [2.109, 7.653, 9.665], [6.169, 5.5, 11.231], [7.817, 4.798, 7.934], [0.32, 4.136, 11.991], [1.522, 1.25, 6.183], [5.402, 3.393, 7.677], [4.64, 0.647, 6.314], [6.457, 10.371, 12.736], [2.52, 8.545, 5.363], [4.132, 4.589, 9.765], [1.077, 5.396, 6.664], [4.716, 0.316, 9.434], [9.558, 6.74, 7.895], [8.636, 4.002, 6.777], [9.624, 0.881, 9.249], [3.896, 7.591, 11.891], [3.071, 0.876, 6.069], [10.462, 2.067, 8.536], [4.632, 8.555, 12.99], [2.426, 8.266, 12.032], [7.371, 6.833, 9.318], [4.06, 0.832, 12.844], [9.956, 5.487, 11.683], [10.455, 1.43, 11.671], [1.225, 8.06, 10.968], [4.997, 10.093, 13.337], [1.106, 8.886, 6.08], [9.591, 7.495, 15.367], [4.436, 5.568, 5.682], [0.708, 10.421, 5.62], [0.66, 2.969, 9.689], [4.964, 9.688, 5.68], [10.241, 6.297, 6.475], [1.336, 2.779, 5.577], [7.005, 9.704, 11.364], [4.668, 4.858, 11.304], [8.472, 10.281, 11.228], [3.868, 2.066, 11.776], [9.903, 0.229, 10.725], [3.769, 5.97, 12.125], [9.238, 5.225, 10.229], [2.011, 4.146, 6.21], [0.401, 9.441, 10.727], [1.316, 8.785, 7.707], [4.153, 4.334, 8.161], [2.315, 2.457, 11.737], [5.995, 3.208, 6.152], [0.04, 7.7, 5.697], [4.352, 5.691, 7.302], [0.309, 6.839, 11.446], [9.054, 5.758, 13.011], [7.597, 3.036, 6.047], [9.241, 5.176, 5.808], [3.292, 10.0, 9.468], [0.809, 2.762, 11.285], [6.405, 6.993, 10.596], [9.753, 3.099, 7.518], [7.138, 8.098, 11.533], [5.626, 4.54, 5.288], [3.855, 8.33, 7.602], [4.02, 8.399, 5.972], [4.667, 7.1, 5.236], [5.421, 1.825, 5.548], [1.115, 1.322, 7.728], [6.008, 10.09, 10.12], [2.792, 3.655, 7.563], [5.012, 0.698, 7.898], [2.661, 8.774, 8.624], [3.067, 4.83, 5.168], [7.983, 3.278, 17.1], [8.626, 5.834, 8.863], [9.147, 2.323, 19.15], [1.422, 2.293, 19.882], [2.301, 1.841, 24.831], [0.411, 3.552, 17.462], [4.148, 7.256, 20.869], [5.766, 5.89, 21.175], [7.551, 8.239, 24.404], [2.299, 5.653, 23.309], [0.55, 8.24, 24.407], [0.551, 2.989, 24.406], [7.551, 6.766, 23.016], [9.167, 0.745, 21.135], [0.55, 9.491, 22.822], [7.516, 8.934, 17.544], [0.551, 1.518, 23.016], [5.802, 7.094, 24.83], [0.551, 4.24, 22.824], [5.67, 4.703, 19.384], [9.298, 9.533, 24.777], [3.355, 8.846, 19.974], [5.957, 8.347, 20.2], [9.23, 5.923, 17.23], [9.3, 1.841, 24.83], [9.211, 6.065, 21.261], [4.051, 8.239, 24.407], [7.55, 1.516, 23.016], [4.138, 2.015, 20.697], [5.8, 5.652, 23.308], [7.613, 4.068, 19.904], [0.29, 4.935, 19.62], [3.224, 3.783, 17.385], [4.416, 6.485, 19.0], [2.3, 7.092, 24.832], [9.201, 7.958, 19.631], [5.799, 0.403, 23.306], [9.3, 7.092, 24.832], [5.794, 1.033, 21.288], [2.316, 6.413, 21.115], [4.048, 4.239, 22.825], [0.413, 6.782, 20.402], [7.55, 9.49, 22.82], [0.53, 2.7, 15.647], [4.048, 9.489, 22.823], [3.657, 0.717, 19.152], [2.298, 9.534, 24.78], [2.3, 0.404, 23.307], [0.551, 6.767, 23.017], [9.3, 0.404, 23.305], [5.8, 1.843, 24.831], [5.8, 4.284, 24.782], [4.674, 9.395, 17.313], [3.658, 3.94, 20.032], [7.55, 2.988, 24.407], [4.051, 1.517, 23.017], [9.426, 10.268, 18.155], [4.05, 6.765, 23.02], [7.548, 4.24, 22.823], [2.297, 4.284, 24.783], [9.107, 4.29, 18.469], [9.301, 5.653, 23.307], [7.624, 7.197, 20.673], [0.896, 7.259, 18.529], [5.097, 10.112, 14.974], [10.438, 0.957, 19.662], [1.881, 3.893, 18.964], [9.3, 4.282, 24.78], [5.685, 2.673, 19.535], [7.473, 1.986, 20.47], [5.801, 9.534, 24.779], [9.864, 7.899, 17.558], [5.734, 7.854, 18.211], [4.05, 2.988, 24.408], [5.66, 6.901, 16.362], [4.376, 1.307, 16.631], [9.162, 5.808, 14.971], [4.852, 7.601, 10.528], [4.249, 10.35, 16.237], [0.6, 9.208, 16.458], [1.242, 10.497, 16.056], [7.062, 6.378, 18.902], [4.128, 3.169, 15.964], [2.606, 2.881, 15.024], [4.799, 4.842, 15.083], [4.659, 3.452, 12.123], [9.004, 2.219, 15.17], [2.611, 0.449, 21.222], [7.714, 2.271, 15.996], [2.736, 10.213, 19.86], [0.778, 0.701, 14.789], [7.916, 10.384, 17.9], [1.347, 9.994, 19.298], [6.375, 2.498, 15.346], [7.621, 0.759, 16.626], [5.756, 4.557, 17.261], [1.194, 1.141, 17.085], [5.901, 5.451, 15.994], [0.047, 4.581, 15.014], [7.163, 0.447, 19.07], [2.782, 10.049, 15.802], [7.248, 5.328, 15.272]]}, "structure_after_r2SCAN": {"cell_angstrom": [10.5, 10.5, 30.0], "elements": "O O O O O Si O Si O O O O Si O Si O Si O Si O O O O Si O Si Si Si O Si O O O Si O Si Si O Si Si O O Si O O Si O Si O O O O O O O Si Si O O O O Si O O O O O O Si O O Si O O O O Hf O Hf Hf Hf Hf O O O O O O O Hf O O O O O O Hf O Hf Hf O O O O O O Hf O O O O Hf O Hf O O O Hf O Hf O O O O Hf O O O O O Hf Hf Hf O O Hf Hf O O Hf O Hf Hf Hf O O Nb O P O P O Nb O O O O O P P O P O O O O O P O O O O", "tags": "1110100010101001100111111110100100011111110100100011001110100000010000101121112222212122212111212212111121221121212122222211221222121111121121121111111111111111111111111111", "positions_angstrom": [[4.408, 1.655, 10.284], [2.125, 7.634, 9.649], [6.166, 5.507, 11.221], [7.817, 4.798, 7.934], [0.248, 4.091, 12.007], [1.522, 1.25, 6.183], [5.402, 3.393, 7.677], [4.64, 0.647, 6.314], [6.45, 10.411, 12.685], [2.52, 8.545, 5.363], [4.127, 4.592, 9.76], [1.077, 5.396, 6.664], [4.705, 0.324, 9.427], [9.558, 6.74, 7.895], [8.636, 4.002, 6.777], [9.624, 0.871, 9.224], [3.89, 7.601, 11.87], [3.071, 0.876, 6.069], [10.462, 2.067, 8.536], [4.629, 8.587, 12.946], [2.418, 8.271, 12.007], [7.38, 6.84, 9.321], [4.028, 0.845, 12.776], [9.935, 5.471, 11.673], [10.477, 1.389, 11.632], [1.223, 8.029, 10.946], [4.988, 10.128, 13.272], [1.106, 8.886, 6.08], [9.556, 7.672, 15.184], [4.436, 5.568, 5.682], [0.708, 10.421, 5.62], [0.641, 2.981, 9.682], [4.964, 9.688, 5.68], [10.241, 6.297, 6.475], [1.336, 2.779, 5.577], [6.999, 9.711, 11.335], [4.665, 4.87, 11.296], [8.468, 10.266, 11.18], [3.852, 2.094, 11.735], [9.905, 0.199, 10.69], [3.765, 5.984, 12.107], [9.238, 5.21, 10.212], [2.011, 4.146, 6.21], [0.38, 9.394, 10.679], [1.316, 8.785, 7.707], [4.153, 4.334, 8.161], [2.309, 2.503, 11.69], [5.995, 3.208, 6.152], [0.04, 7.7, 5.697], [4.352, 5.691, 7.302], [0.351, 6.782, 11.426], [8.989, 5.805, 12.937], [7.597, 3.036, 6.047], [9.241, 5.176, 5.808], [3.282, 10.005, 9.467], [0.786, 2.751, 11.273], [6.399, 7.0, 10.589], [9.753, 3.099, 7.518], [7.117, 8.107, 11.531], [5.626, 4.54, 5.288], [3.855, 8.33, 7.602], [4.02, 8.399, 5.972], [4.667, 7.1, 5.236], [5.421, 1.825, 5.548], [1.115, 1.322, 7.728], [5.992, 10.087, 10.098], [2.792, 3.655, 7.563], [5.012, 0.698, 7.898], [2.661, 8.774, 8.624], [3.067, 4.83, 5.168], [7.905, 3.406, 16.966], [8.626, 5.834, 8.863], [9.118, 2.509, 19.066], [1.386, 2.431, 19.713], [2.23, 1.78, 24.568], [0.306, 3.67, 17.281], [4.074, 7.432, 20.699], [5.685, 6.002, 20.962], [7.48, 8.178, 24.142], [2.229, 5.592, 23.046], [0.48, 8.179, 24.144], [0.48, 2.928, 24.144], [7.48, 6.705, 22.754], [9.089, 0.765, 20.904], [0.479, 9.43, 22.559], [7.424, 9.133, 17.354], [0.481, 1.456, 22.754], [5.731, 7.033, 24.568], [0.48, 4.18, 22.561], [5.586, 4.877, 19.18], [9.228, 9.472, 24.515], [3.333, 8.991, 19.665], [5.895, 8.5, 20.06], [9.162, 6.087, 17.056], [9.229, 1.78, 24.567], [9.144, 6.158, 21.012], [3.981, 8.178, 24.145], [7.479, 1.455, 22.753], [4.056, 2.165, 20.529], [5.729, 5.592, 23.046], [7.529, 4.237, 19.688], [0.258, 5.089, 19.405], [3.136, 3.961, 17.134], [4.347, 6.661, 18.83], [2.23, 7.031, 24.57], [9.148, 8.129, 19.457], [5.729, 0.342, 23.043], [9.23, 7.031, 24.569], [5.712, 1.114, 21.058], [2.245, 6.575, 20.892], [3.978, 4.178, 22.562], [0.342, 6.931, 20.199], [7.479, 9.429, 22.558], [0.478, 2.894, 15.451], [3.978, 9.428, 22.56], [3.59, 0.91, 18.941], [2.227, 9.473, 24.518], [2.229, 0.343, 23.044], [0.48, 6.706, 22.755], [9.23, 0.343, 23.042], [5.73, 1.782, 24.568], [5.729, 4.224, 24.52], [4.561, 9.611, 17.204], [3.578, 4.088, 19.792], [7.48, 2.927, 24.144], [3.98, 1.456, 22.755], [9.356, 10.465, 17.943], [3.979, 6.704, 22.758], [7.478, 4.179, 22.561], [2.227, 4.222, 24.521], [9.044, 4.444, 18.322], [9.23, 5.592, 23.045], [7.567, 7.35, 20.49], [0.822, 7.42, 18.314], [5.095, 10.206, 14.895], [10.388, 1.098, 19.482], [1.815, 4.013, 18.744], [9.229, 4.221, 24.517], [5.616, 2.848, 19.438], [7.397, 2.136, 20.3], [5.73, 9.473, 24.517], [9.81, 8.09, 17.368], [5.635, 8.052, 18.063], [3.98, 2.927, 24.145], [5.545, 7.103, 16.215], [4.305, 1.506, 16.41], [9.122, 5.97, 14.899], [4.846, 7.602, 10.506], [4.181, 10.534, 16.089], [0.548, 9.399, 16.257], [1.189, 10.684, 15.848], [6.989, 6.577, 18.71], [4.058, 3.372, 15.716], [2.555, 3.06, 14.765], [4.733, 5.067, 14.891], [4.658, 3.462, 12.112], [8.948, 2.49, 14.969], [2.526, 0.497, 20.987], [7.656, 2.466, 15.8], [2.686, 10.351, 19.588], [0.707, 0.883, 14.588], [7.848, 10.582, 17.663], [1.304, 10.148, 19.005], [6.33, 2.703, 15.132], [7.601, 0.924, 16.355], [5.677, 4.744, 17.076], [1.164, 1.326, 16.878], [5.82, 5.663, 15.831], [0.07, 4.808, 14.916], [7.089, 0.701, 18.801], [2.735, 10.234, 15.582], [7.177, 5.556, 15.137]]}, "notes_on_the_results": {"note": "This is one small cell. Its step scatters from cell to cell by 0.6 to 1.2 V, depending on the layer, so only the mean of many is a prediction. A state's shares are as the DFT code divides it among the atoms, and another division would give other shares. In 30 of the 114 cells in the mean, cutting 3 bonds or fewer would part the two films. The other 84 have a mean shift of −0.62 ± 0.10 V."}, "run_times": ["melt and quench of 2 cells with the learned potential PET-MAD, 64 runs (172 atoms): 2,128 to 6,033 s each on 4 vCPUs (AMD EPYC, Intel Xeon).", "r²SCAN relaxation, 127 runs (172 atoms): 105 to 955 s each on 16 vCPUs (AMD EPYC, Intel Xeon).", "HSE06 single point, 3 runs (172 atoms): 422 to 523 s each on 16 vCPUs (AMD EPYC, Intel Xeon)."]}